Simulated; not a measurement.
{"step": "CHNH* → CH* + NH*", "face": "Pt(111)", "about": "Part of a network of reactions for the thermal atomic layer deposition of Pt on itself. The slab was cut from the crystal at rev-vdW-DF2's lattice (a = 3.954 Å), and is 6.8 Å thick, with its lowest 50% of atoms held. In rev-vdW-DF2's tests of this slab with Cl, CO and an adatom, a finer k-mesh than the energies' moved an energy of adsorption by up to 0.02 eV (1.5%), a wider cell (where the site was the same) by 0.03 eV (1.7%), and more held layers by 0.04 eV (2.7%), where the percentages are of those energies' mean size.", "method": "Plane-wave PAW DFT in our DFT code. rev-vdW-DF2 made the structures and vibrations, from starts that learned potentials proposed, and r²SCAN+rVV10, optB88-vdW and RPBE are single points on those structures. optB88-vdW is close kin to rev-vdW-DF2, so their agreement shows little, and RPBE has no dispersion, so it binds large fragments too weakly. A star marks what is adsorbed. Each fragment is alone in its cell on a clean face, where a film that grows is crowded and rough. Energies are electronic, with no zero-point energy unless they say so. The slab is Pt76, with its lowest 38 atoms held, in a cell of 1.29 nm² by 22.5 Å, with a dipole correction. Its k-mesh is 2×2 shifted for structures and 3×3 shifted for energies, which are extrapolated from a Gaussian smearing of 0.2 eV. Each energy had a search for lower electronic states. rev-vdW-DF2's also tested for a magnet, and the other methods have spin only where it found one. Wavenumbers are with the slab held still, so by the reduced mass the stretch of a bond to one of its atoms is too low, by up to about half where that atom is much the lighter. Reactants and products are each at their lowest found, and apart, from runs that aren't among those timed here. Atoms count as bonded within 1.22 times the sum of their covalent radii plus 0.1 Å, and hollows of different stacking aren't told apart.", "search": "The learned potential PET-MAD began 18 scans and 40 guesses with the bonds half made, and refined the lowest, which it also tried at 24 other places. Another learned potential climbed from 32 copies of the lowest tops. DFT tried 3 of the lowest paths, and a lower one may exist. Moves between sites and conformers are taken to be faster than the step. One calculator jumped between all these structures, which is the likely cause of any warning on its trajectory's energy.", "known_errors": ["Against 15 barriers of small molecules on Ru, Rh, Ir and NiAl, derived from measurements (three are those of functionals that match molecular beams, one of them RPBE), the mean absolute error was 0.41 eV (46% of the mean size) in rev-vdW-DF2, 0.50 (55%) in r²SCAN+rVV10, 0.35 (39%) in optB88-vdW and 0.16 (18%) in RPBE. On average rev-vdW-DF2 put the 7 from the gas 0.56 eV (77%) too low, the 5 splittings on the surface 0.29 eV (31%) too low and the 3 recombinations 0.28 eV (22%) too high. In rev-vdW-DF2, 29 differences between them of over 0.2 eV (0.87 on average) were 58% off, and 86% had the right sign. So rev-vdW-DF2 missed our pass mark (0.2 eV and 25%, with differences under 50% off and 85% right in sign). RPBE met it. Trends between faces are barely tested. No measured case had a halogen, a precursor or a large ligand, or was on Mo or a silicide.", "A random 162 steps were searched again on PET-MAD alone, about three times as hard and from another seed. In rev-vdW-DF2 its top was over 0.1 eV lower (about 14% of a typical barrier) in 24, and that much higher in 11. Only 10 of the lower ones were converged saddles that lead to the products, and those were at most 0.5 eV lower.", "As a test of the program alone, VASP made r²SCAN+rVV10 single points on the same structures for 1099 steps of smaller fragments without spin. Its barriers differed from our DFT code's by a mean 0.004 eV (0.6% of their mean size), and by at most 0.03."], "outcome": "The top is a saddle that was converged on DFT's forces, with a negative curvature along its mode. DFT relaxations from its two sides gave the structures before and after it. Those could stop at 0.05 eV/Å, so either may be a shelf and no true minimum.", "top_above_the_reactants_eV": {"rev-vdW-DF2": 1.71, "r²SCAN+rVV10": 1.62, "optB88-vdW": 1.84, "RPBE": 1.93, "range": "0.31 eV, 17% of their mean size (0.22 eV without RPBE)"}, "reaction_energy_eV": {"rev-vdW-DF2": -0.34, "r²SCAN+rVV10": -0.55, "optB88-vdW": -0.24, "RPBE": -0.16, "range": "0.39 eV, 121% of their mean size (0.31 eV without RPBE)", "signs": "agree"}, "rates": {"about": "By transition-state theory, at kT/h over the highest in free energy of the top and the two sides, with no tunnelling, diffusion or count of equivalent paths. Where two fragments meet, a constant is per site, and is to be multiplied by both coverages. The adsorbate's atoms vibrate harmonically on a rigid slab, with imaginary modes and those under 50 cm⁻¹ raised to that, which understates the entropy of what is loosely bound.", "°C": [200, 300, 400], "forward": {"rev-vdW-DF2_zero_point_change_to_the_top_eV": -0.08, "rev-vdW-DF2_prefactor_over_the_top_at_300_°C_per_s": "3.7e+12", "log10_rate_constant_per_s": {"rev-vdW-DF2": [-4.9, -1.8, 0.4], "r²SCAN+rVV10": [-3.9, -1.0, 1.1], "optB88-vdW": [-6.2, -2.9, -0.6], "RPBE": [-7.2, -3.7, -1.3], "range": [3.3, 2.7, 2.4], "range_without_RPBE": [2.3, 1.9, 1.7]}}, "backward": {"rev-vdW-DF2_zero_point_change_to_the_top_eV": -0.03, "rev-vdW-DF2_prefactor_over_the_top_at_300_°C_per_s": "1.4e+13", "log10_rate_constant_per_s": {"rev-vdW-DF2": [-8.4, -4.6, -1.9], "r²SCAN+rVV10": [-9.8, -5.7, -2.9], "optB88-vdW": [-8.8, -4.9, -2.2], "RPBE": [-9.0, -5.1, -2.3], "range": [1.4, 1.1, 1.0], "range_without_RPBE": [1.4, 1.1, 1.0]}}}, "in_rev-vdW-DF2": {"apart": {"CHNH*": "C to 1 Pt; N to 1 Pt", "CH*": "C to 3 Pt", "NH*": "N to 3 Pt"}, "along_the_path": {"before": {"eV_against_the_top_on_the_structures_mesh": -1.51, "parting_C1–N3_Å": 1.32, "bonded": "C to 2 Pt; N to 1 Pt"}, "top": {"eV_against_the_top_on_the_structures_mesh": 0.0, "parting_C1–N3_Å": 1.76, "bonded": "C to 3 Pt; N to 3 Pt"}, "after": {"eV_against_the_top_on_the_structures_mesh": -0.52, "parting_C1–N3_Å": 2.38, "bonded": "C to 3 Pt; N to 3 Pt"}}, "at_the_top": {"bonds_to_the_slab_Å": {"C1–Pt(s)": [2.0, 2.09, 2.09], "N3–Pt(s)": [2.06, 2.12, 2.12]}, "own_bonds_Å": {"C1–H2": 1.1, "C1–N3": 1.76, "N3–H4": 1.03}, "bader_charge_e": -0.42, "bader_charges_e": {"C1": -0.12, "H2": 0.1, "N3": -0.81, "H4": 0.41}, "work_function_eV": {"clean": 5.95, "with_it": 5.36}, "d_band_centre_of_the_bonded_atoms_when_clean_eV": -2.18, "largest_move_of_a_slab_atom_Å": 0.37, "wavenumbers_cm-1": "389i 306 332 391 439 538 827 832 988 1046 3011 3356", "structure_Å": "C1 0.00 0.00 1.27; H2 0.11 -0.15 2.35; N3 -1.05 1.41 1.21; H4 -1.19 1.60 2.21; Pt(s) -1.80 -0.34 0.27; Pt(s) 0.95 -1.27 0.04; Pt(s) 0.84 1.63 0.27; Pt(s) -2.05 2.75 0.00"}}, "run_times": ["a search for a fragment's poses with the learned potential PET-MAD (80 atoms): 195 s on 16 vCPUs (AMD EPYC).", "a search for a step's saddles with the learned potential PET-MAD (80 atoms): 1,289 s on 16 vCPUs (Intel Xeon).", "rev-vdW-DF2 search for a saddle and its ends in our DFT code, with the learned potential PET-MAD choosing the steps (80 atoms): 1,654 s on 16 vCPUs (Intel Xeon).", "rev-vdW-DF2 relaxation of a slab in our DFT code (76 atoms): 85 s on 16 vCPUs (Intel Xeon).", "rev-vdW-DF2 single point on a slab in our DFT code, with a search for lower electronic states, 3 runs (76 to 80 atoms): 46 to 482 s each on 16 vCPUs (AMD EPYC, Intel Xeon).", "r²SCAN+rVV10 single point on a slab in our DFT code, with a search for lower electronic states, 2 runs (76 to 80 atoms): 208 to 324 s each on 16 vCPUs (AMD EPYC).", "optB88-vdW single point on a slab in our DFT code, with a search for lower electronic states, 2 runs (76 to 80 atoms): 71 to 156 s each on 16 vCPUs (AMD EPYC, Intel Xeon).", "RPBE single point on a slab in our DFT code, with a search for lower electronic states, 2 runs (76 to 80 atoms): 63 to 78 s each on 16 vCPUs (AMD EPYC).", "searches for saddles and their ends with a learned potential, and not DFT (80 atoms): 24 s on one shared H100.", "rev-vdW-DF2 force constants of an adsorbate by finite differences in our DFT code (80 atoms): 876 s on 16 vCPUs (AMD EPYC)."]}